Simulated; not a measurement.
{"film": "amorphous In–Ga–Zn oxide (In:Ga:Zn = 1:1:4)", "defect": "one added H", "method": "Plane-wave PAW DFT in VASP 6.6.1, with the potentials In_d, Ga_d_GW, Zn, O and H, at 450 eV, in a periodic amorphous cell of about 72 metal atoms, made self-consistent at the one k-point (¼, ¼, ¼). Each run begins with a rough one in PBEsol, which in a charged cell gives a BRMIX warning, as it starts from neutral atoms. Every run is a single point at a structure that r²SCAN relaxed in our DFT code, in a cell that a learned potential had quenched. A defect's structure is a minimum from a search about one site. It needn't be the lowest there, nor its charge the stable one. The cell has one defect for about 100 O, and a uniform background cancels any charge. Its O are matched to the perfect film's by the least movement, which also names any vacant site, and a distance from the defect is from the nearest of that site and its H. r²SCAN and LAK are meta-GGAs, and HSE06 is a screened hybrid. A shift is a core electron's binding energy, as XPS sees it, less its element's mean in the perfect cell. An initial-state shift has no hole, and is that of the depth of r²SCAN's 1s level, for the metals too. A shift with the hole comes from the cost in total energy of taking an electron from one atom's O 1s, In 3d, Ga 2p or Zn 2p shell and out of the cell, while the valence electrons relax, without spin, and the atoms and the other core electrons are held. That cost less the 1s level's depth is set against its mean over eight O, or two atoms of that metal, drawn at random from the perfect cell, and the difference is added to the initial-state shift. A defect's cell is aligned with the perfect one on the levels of the half of the atoms that lie furthest from the defect. The atoms described are any hydroxyl's O, the nearest metal to any H on metal and, where electrons are trapped, the nearby metal or pair of metals whose spheres gain most s electrons in r²SCAN. Beside an H, those must also match the metals that hold the electrons in our DFT code. If that leaves no O or no metal, the most changed one is added, which is that within 4 Å whose 1s level the defect moves most, up or down. In, Ga and Zn count as bonded to O within 2.65, 2.35 and 2.5 Å, and to H within 2.45, 2.2 and 2.25, and H to O within 1.3.", "film's_making": "The film is modelled by 6 cubic, periodic and stoichiometric cells of 156 atoms, with no surface and no hydrogen of their own. A learned potential cooled each from a melt, at 10 K/ps from 1,900 to 700 K, at no pressure. 2 more of this film's cells were dropped for beginning to crystallise. r²SCAN relaxed the cells to zero pressure, though a cube keeps a shear stress of about 1 GPa, and aged them: it put a vacancy (neutral, and +2) or a proton at each O, or a hydride beside each metal atom, relaxed, undid that and relaxed again, and kept any form that was over 0.04 eV lower with no O–O or metal–metal bond. A wider search can still find lower ones. A sputtered or ALD film isn't made so, and its structure may differ.", "known_errors": "An initial-state shift can have the wrong sign beside a defect: in our first 450 or so defects, r²SCAN's hole added 0.4 to 1.0 eV at a hydroxyl, and took 0.3 to 1.0 eV from a metal with trapped electrons, 0.2 ± 0.1 from a hydride's metal and 0.1 ± 0.2 from an O beside a vacancy. Beside a charged defect that was alone, with no free carriers, the shifts would be roughly 0.2 eV higher for each positive charge and lower for each negative one, which can be 100% of them, and that isn't added. The few drawn atoms leave the zero of the shifts with a hole unsure by about 0.04 eV, or 8% of a shift of 0.5 eV. In five defects' cells, a cutoff of 600 eV or four k-points moved r²SCAN's shifts by at most 0.01 eV, or 2% of their mean size. Between gases, such shifts were within about 5% of those of PySCF with all electrons, though each metal had only two or three gases. No larger cell was tried, and no second code has repeated a film.", "lab_check": "Against hydroxyls' measured O 1s shifts in eight crystalline hydroxides and oxyhydroxides, r²SCAN's were 14% (0.16 eV) off on average, mostly too small, which passes our bar of 25%. LAK's and HSE06's were 12% off. In amorphous InGaZnO₄, ZnGa₂O₄ and ZnAl₂O₄, seven separations of O 1s from a metal's line, less the same in that metal's own oxide, were 92% (0.23 eV) off in r²SCAN, which misses that bar, though the sources themselves scatter by 0.1 to 0.3 eV. The shifts of metal–metal bonds in GaSe and InSe had the right sign and were 33% too small, but are too few for a test. No shift at a vacancy or a hydride was checked.", "series": "XPS shifts: added H atoms in amorphous In–Ga–Zn oxide (In:Ga:Zn = 1:1:4)", "cell": {"name": "cell 6, site 108", "atoms_with_no_defect": "In12 Ga12 Zn48 O84", "side_Å": 12.51, "film's_density_g/cm³": 5.7}, "charge": "−1", "hydrogen_is": "H on metal", "atoms_within_4_Å_of_the_defect_or_described_below,_by_their_numbers_in_this_cell,_xyz_in_Å": "H 156: 0.00 0.00 0.00; Zn 70: -1.50 -1.09 -0.06; In 1: 1.20 -0.63 1.34; Zn 29: 1.05 1.56 -1.07; O 76: 2.33 0.91 0.31; Zn 43: -1.17 1.98 1.05; O 136: -0.51 -1.92 1.62; O 91: -0.66 2.46 -0.74; O 108: -0.86 -1.75 -1.83; O 82: -2.64 0.49 -0.18; O 93: -1.18 0.91 2.70; O 101: 1.37 0.61 -2.75; Zn 45: 0.69 -2.80 -1.31; O 112: 2.20 -2.31 -0.08; In 9: -0.41 -0.31 -3.24; Zn 27: -2.25 1.81 -1.64; Zn 41: -1.48 -0.94 3.07; O 74: 0.74 3.06 1.70; O 139: 1.61 0.49 3.18; O 79: -2.71 -2.68 -0.09; In 4: 2.60 2.10 2.10; O 129: 2.16 -2.05 2.65", "about_this_form": ["This form came from a search for H on metal, which usually isn't the lowest at this charge: in r²SCAN a hydroxyl beside a metal–metal bond is often lower.", "The film doesn't go back once this defect is undone, so its changes include a lasting rearrangement."], "atoms": [{"line": "O 1s of atom 101", "is": "the most changed O within 4 Å", "neighbours_(and_how_many_O_each_metal_has)": "Ga at 1.87 Å (4 O), Zn at 1.96 Å (4 O), In at 2.07 Å (4 O)", "from_the_defect_Å": 3.14, "in_the_perfect_film": "Ga at 1.90 Å (4 O), Zn at 2.03 Å (4 O), Zn at 2.14 Å (4 O), In at 2.17 Å (4 O)", "moved_from_there_Å": 0.42, "initial-state_shift_in_r²SCAN_eV": -0.09, "of_which_the_change_from_the_perfect_film_eV": -0.56, "shift_with_the_hole_eV": {"r²SCAN": -0.1, "LAK": -0.09, "HSE06": -0.09}}, {"line": "Zn 2p of atom 70", "is": "the nearest metal to an H on metal", "neighbours": "O at 1.95, 2.00, 2.00 and 2.13 Å; H at 1.86 Å; nearest metal Zn at 2.95 Å", "from_the_defect_Å": 1.86, "in_the_perfect_film": "O at 1.91, 1.92, 1.95 and 2.09 Å; nearest metal Zn at 3.00 Å", "moved_from_there_Å": 0.16, "initial-state_shift_in_r²SCAN_eV": -0.02, "of_which_the_change_from_the_perfect_film_eV": 0.09, "shift_with_the_hole_eV": {"r²SCAN": -0.24, "LAK": -0.25, "HSE06": -0.27}}], "other_atoms_within_4_Å": {"columns": "the atom (and its neighbours), its distance from the defect in Å, its initial-state shift in r²SCAN, and the change in that from the perfect film, in eV", "rows": ["In 1 (5 O and 1 H, was 5 O) 1.91 0.06 -0.14", "Zn 29 (4 O and 1 H, was 4 O) 2.17 -0.27 -0.30", "O 76 (In2Zn2) 2.52 0.14 -0.30", "Zn 43 (5 O, was 4 O) 2.53 -0.13 -0.20", "O 136 (In2Zn2) 2.57 -0.25 -0.34", "O 91 (Zn4) 2.65 -0.60 -0.24", "O 108 (InZn3, was InZn2) 2.68 -0.14 -0.09", "O 82 (GaZn3, was GaZn2) 2.69 -0.29 -0.01", "O 93 (Zn4) 3.09 -0.24 -0.10", "Zn 45 (4 O) 3.17 0.07 -0.09", "O 112 (InGa2Zn) 3.19 0.35 0.09", "In 9 (4 O) 3.29 -0.37 -0.42", "Zn 27 (4 O) 3.32 -0.43 0.05", "Zn 41 (4 O) 3.53 0.10 -0.04", "O 74 (InZn3) 3.58 -0.25 -0.17", "O 139 (In2Zn2) 3.60 -0.40 -0.05", "O 79 (InZn3) 3.81 -0.08 -0.33", "In 4 (5 O, was 6 O) 3.95 0.01 -0.06", "O 129 (In2GaZn) 3.98 -0.07 -0.08"]}, "initial-state_shifts_in_r²SCAN_of_the_cell's_84_O": {"mean_change_from_the_perfect_film_of_the_12_within_4_Å_eV": -0.18, "greatest_eV": {"here": 0.62, "at_the_same_sites_in_the_perfect_film": 0.64}, "number_over_+0.8_eV": {"here": 0, "at_the_same_sites_in_the_perfect_film": 0}}, "rough_addition_to_the_shifts_beside_the_defect_if_it_were_alone,_with_no_background_or_free_carriers,_as_a_point_charge_in_the_film's_calculated_static_permittivity_eV": -0.22, "mean_seconds_for_one_hole_on_16_vCPUs,_with_the_last_two_starting_from_r²SCAN's_orbitals": {"the start in PBEsol": 202, "r²SCAN": 318, "LAK": 336, "HSE06": 2066}, "run_times": ["r²SCAN ground state, with core levels and field gradients, in VASP, 2 runs (156 to 157 atoms): 654 to 728 s each on 16 vCPUs (Intel Xeon).", "single points with a core hole in r²SCAN, then LAK, then HSE06, in VASP, 2 runs (157 atoms): 2,699 to 3,148 s each on 16 vCPUs (AMD EPYC, Intel Xeon).", "LAK ground state, with core levels and field gradients, in VASP (157 atoms): 753 s on 16 vCPUs (Intel Xeon).", "HSE06 ground state, with core levels and field gradients, in VASP (157 atoms): 2,030 s on 16 vCPUs (AMD EPYC)."]}